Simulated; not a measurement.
{"reaction": "[Ga(OEt)3]2 → 2 Ga(OEt)3", "what": "Splitting the dimer of triethoxogallium, in the gas", "ligands": {"OEt": "ethoxo"}, "about": "Each species is calculated as one uncharged molecule in vacuum, in its lowest form found, whatever its form in a real solid, liquid or vapour. Molecules are chosen to fill series, and some have never been made.", "series": ["Splitting the dimer of M(OEt)3, in the gas", "Splitting the dimer of GaZ3, in the gas"], "method": {"program": "The DFT code, in Gaussian basis sets, with all electrons and scalar relativity (X2C).", "structures": "Shapes, conformers and spins were searched with the learned potential OrbMol-v2. The lowest few of each spin were then relaxed in PBE0-D3(BJ), which also gave the harmonic vibrations. That used x2c-TZVPPall on C and H, and the energies' basis on other atoms.", "energies": "Single points on those structures, each with a search for lower electronic states, in x2c-TZVPPall (quadruple zeta from K on) with added diffuse functions, and with no counterpoise correction. Open shells are unrestricted, and so is a singlet where that lowers it. Each species has the spin that is lowest in ωB97M-V, which is the main method. ωB97M(2) is a double hybrid.", "thermal_terms": "An ideal gas at 1 bar, of rigid rotors with PBE0-D3(BJ)'s unscaled harmonic vibrations. The entropy of modes under about 100 cm⁻¹ is damped by Grimme's formula. Only one conformer counts, so entropies and free energies of floppy molecules are rough. All the methods share these terms, and the spin–orbit shift.", "charges_and_bond_orders": "Intrinsic charges and spin populations come from the DFT code's own form of intrinsic atomic orbitals, and bond orders are Wiberg–Mayer indices in similar orbitals.", "spin_orbit_coupling": "Only degenerate radicals' first-order lowering is counted, from their PBE0 orbitals, or for a free atom from the DFT code's built-in PBE atom."}, "check_against_measurements": "This reaction counts as unchecked, as the check had too few cases like it. On 20 measured enthalpies of splitting dimers (halides of Li, Na, K, Al, Ga, In, Sn and Fe, and Al2Me6), ωB97M-V is off by a mean of 5 kJ/mol (3.1%), and passes the marks that were set beforehand.", "check_of_the_search": "Of 139 random reactions that were searched again, with 2.5 times the effort and other random starts, 0 of 263 species and 2 of 32 saddles came out over 4 kJ/mol lower. The largest fall in a barrier was 41 kJ/mol (13%). The reaction enthalpies moved by a mean of 0.1 kJ/mol (0.04%). That leaves out 1 whose repeat hadn't ended.", "products_less_reactants": {"enthalpy_at_298_K_kJ_per_mol": {"ωB97M-V": 212.3, "PBE0-D3(BJ)": 203.5, "r²SCAN-D4": 207.3, "ωB97M(2)": 208.2}, "agreement": "The 4 values agree on its sign. They span 9 kJ/mol, or 4% of ωB97M-V's.", "its_parts_kJ_per_mol": {"ωB97M-V electronic energy": 218.1, "spin–orbit shift": 0.0, "PBE0-D3(BJ) zero-point energy": -5.3, "heating to 298 K": -0.5}, "PBE0-D3(BJ)_entropy_at_298_K_J_per_mol_K": 199, "ωB97M-V_Gibbs_energy_at_1_bar_kJ_per_mol": {"298 K": 153, "500 K": 111, "700 K": 70}, "D3(BJ)_dispersion's_part_of_PBE0's_value_kJ_per_mol": 37.9}, "ceilings_on_the_rate": {"method": "A rough ceiling, as no path was searched: the equilibrium constant, times the rate at which the two products would rejoin if every collision of hard spheres 5 Å across did so, and at most kT/h. A barrier to rejoining, a change of spin or the need to line up makes the real rate lower, perhaps by powers of ten. It's the forward rate alone, in the high-pressure limit, so a small molecule at a reactor's pressure can be far slower, and a surface far faster. The rates aren't checked against measurements, and an error of 10 kJ/mol changes one 8-fold at 300 °C. The methods share their entropies, whose error can be tenfold too, and isn't in the spread.", "200 °C": {"log10_of_the_rate_per_s": {"ωB97M-V": -3.6, "PBE0-D3(BJ)": -2.6, "r²SCAN-D4": -3.0, "ωB97M(2)": -3.1}, "spread_across_methods_in_powers_of_ten": 1.0, "in_ωB97M-V": {"set_by": "the products' parting", "ΔH_kJ_per_mol": 210, "log10_of_the_prefactor_of_exp(−ΔH/RT)_per_s": 19.5}}, "300 °C": {"log10_of_the_rate_per_s": {"ωB97M-V": 0.5, "PBE0-D3(BJ)": 1.3, "r²SCAN-D4": 0.9, "ωB97M(2)": 0.8}, "spread_across_methods_in_powers_of_ten": 0.8, "in_ωB97M-V": {"set_by": "the products' parting", "ΔH_kJ_per_mol": 208, "log10_of_the_prefactor_of_exp(−ΔH/RT)_per_s": 19.4}}, "400 °C": {"log10_of_the_rate_per_s": {"ωB97M-V": 3.3, "PBE0-D3(BJ)": 4.0, "r²SCAN-D4": 3.7, "ωB97M(2)": 3.6}, "spread_across_methods_in_powers_of_ten": 0.7, "in_ωB97M-V": {"set_by": "the products' parting", "ΔH_kJ_per_mol": 206, "log10_of_the_prefactor_of_exp(−ΔH/RT)_per_s": 19.3}}}, "species": [{"species": "[Ga(OEt)3]2", "name": "triethoxogallium dimer", "formula": "C12H30Ga2O6", "spin": "singlet", "starts_relaxed": {"by the learned potential": 92, "by DFT, until clearly higher": 3}, "in_PBE0-D3(BJ)": {"bonds_to_the_centre": [{"ligand": "OEt", "count": 4, "distances_Å": {"Ga–O": 1.778}, "bond_order": 0.8, "relaxed_force_constant_N_per_m": 361, "ligand's_intrinsic_charge_e": -0.43}, {"ligand": "OEt", "count": 2, "binds": "bridging", "distances_Å": {"Ga–O": [1.915, 1.924]}, "sum_of_those_bonds'_orders": 0.98, "ligand's_intrinsic_charge_e": -0.32}], "angles_degrees": {"O–Ga–O": [80, 108, 111, 114, 119]}, "distance_between_the_centres_Å": 2.917, "bond_order_between_the_centres": 0.03, "centre's_charge_e": {"intrinsic": 1.19, "Bader": 1.94}, "dipole_moment_D": 0.68, "highest_filled_level_eV": -7.45, "orbital_gap_eV": 7.15, "zero_point_energy_kJ_per_mol": 1113.8, "entropy_at_298_K_J_per_mol_K": 798, "strongest_harmonic_infrared_bands_[cm⁻¹,km/mol]": [[610, 239], [1091, 285], [1100, 186], [1148, 627], [3047, 181]], "atoms_Å": "Ga 0.000 0.000 0.000; C -0.222 -2.861 -1.594; C -1.357 -2.306 -0.760; O -0.906 -1.500 0.303; H -0.599 -3.529 -2.372; H 0.322 -2.051 -2.090; H 0.474 -3.422 -0.967; H -2.049 -1.752 -1.407; H -1.925 -3.129 -0.314; C -0.075 3.175 -1.500; C 0.619 1.906 -1.948; O -0.109 0.750 -1.609; H -0.160 3.209 -0.411; H -1.080 3.226 -1.923; H 0.482 4.057 -1.823; H 1.636 1.873 -1.532; H 0.728 1.912 -3.038; C 4.094 -0.741 0.953; C 2.726 -1.102 0.433; O 1.813 -0.025 0.642; H 4.067 -0.576 2.033; H 4.794 -1.555 0.759; H 4.468 0.162 0.470; H 2.345 -1.998 0.931; H 2.761 -1.300 -0.642; Ga 1.544 0.839 2.328; C 0.921 0.954 5.551; C 1.893 -0.035 4.943; O 1.557 -0.383 3.620; H 1.174 1.159 6.594; H 0.952 1.905 5.011; H -0.097 0.560 5.515; H 2.911 0.373 4.995; H 1.890 -0.963 5.524; C 1.237 4.370 2.041; C 2.357 3.422 1.665; O 2.459 2.346 2.566; H 1.380 4.739 3.058; H 0.270 3.864 1.992; H 1.206 5.225 1.362; H 3.313 3.958 1.685; H 2.216 3.075 0.632; C -2.561 1.569 1.431; C -1.400 1.184 2.311; O -0.195 1.118 1.547; H -2.729 0.815 0.658; H -3.473 1.642 2.026; H -2.384 2.531 0.948; H -1.577 0.217 2.788; H -1.249 1.929 3.097"}}, {"species": "Ga(OEt)3", "name": "triethoxogallium", "formula": "C6H15GaO3", "spin": "singlet", "starts_relaxed": {"by the learned potential": 48, "by DFT, until clearly higher": 3}, "in_PBE0-D3(BJ)": {"bonds_to_the_centre": [{"ligand": "OEt", "count": 3, "distances_Å": {"Ga–O": 1.766}, "bond_order": 0.85, "relaxed_force_constant_N_per_m": 379, "ligand's_intrinsic_charge_e": -0.41}], "angles_degrees": {"O–Ga–O": [120]}, "centre's_charge_e": {"intrinsic": 1.22, "Bader": 1.87}, "dipole_moment_D": 0.41, "highest_filled_level_eV": -7.79, "orbital_gap_eV": 7.15, "zero_point_energy_kJ_per_mol": 554.2, "entropy_at_298_K_J_per_mol_K": 499, "strongest_harmonic_infrared_bands_[cm⁻¹,km/mol]": [[651, 171], [1102, 207], [1134, 480], [3016, 190], [3117, 99]], "atoms_Å": "Ga 0.000 0.000 0.000; C 0.757 3.216 0.388; C 1.743 2.085 0.581; O 1.120 0.896 1.030; H 0.044 2.974 -0.404; H 0.208 3.407 1.312; H 1.275 4.134 0.100; H 2.293 1.908 -0.351; H 2.479 2.354 1.344; C -2.602 0.003 -2.071; C -1.167 -0.161 -2.519; O -0.254 0.510 -1.671; H -3.284 -0.476 -2.778; H -2.864 1.061 -2.005; H -2.755 -0.461 -1.093; H -1.033 0.268 -3.517; H -0.920 -1.227 -2.591; C -1.247 -0.900 2.939; C -0.645 -1.874 1.952; O -0.800 -1.452 0.610; H -2.304 -0.738 2.722; H -1.160 -1.282 3.959; H -0.726 0.061 2.898; H -1.145 -2.845 2.028; H 0.414 -2.037 2.187"}}], "notes_on_the_results": {"remarks": ["The dimer is bridged by 2 OEt."]}, "run_times": ["search over shapes, conformers and spins, with the learned potential OrbMol-v2, 2 runs (25 to 50 atoms): 188 to 1,003 s each on 4 vCPUs (Intel Xeon).", "PBE0-D3(BJ) relaxations and vibrations, in the DFT code (50 atoms): 1,606 s on 32 vCPUs (AMD EPYC).", "single points in four functionals, with PBE0's charges and bond orders, in the DFT code (50 atoms): 410 s on 32 vCPUs (AMD EPYC).", "PBE0-D3(BJ) relaxations and vibrations, in the DFT code (25 atoms): 454 s on 8 vCPUs (AMD EPYC).", "single points in four functionals, with PBE0's charges and bond orders, in the DFT code (25 atoms): 186 s on 8 vCPUs (AMD EPYC)."]}